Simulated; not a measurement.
{"material": "amorphous As₂₂Ge₁₅Te₆₃", "nominal_atomic_percent": {"As": 22.0, "Ge": 15.0, "Te": 63.0}, "how_its_cells_were_made": "A learned potential (a NEP) cooled 6 melts of about 100 atoms (starting temperature 1200 K) at 0.7 K/ps, under 0.3 GPa, and another, PET-MAD, annealed them. VASP, in r²SCAN+rVV10 without spin, then relaxed each glass's atoms and volume at 0 K. The melts were cooled under a load, which was chosen to bring six trial glasses near their measured densities. So fast a quench leaves more disorder than a real glass has, and the composition may really crystallise or unmix.", "cell": "Number 6 of 6. One cell's values scatter about the glass's.", "atoms_in_the_cell": {"As": 22, "Ge": 15, "Te": 63}, "structure": {"method": "A learned potential's quench, last relaxed in r²SCAN+rVV10 by our DFT code.", "cubic_cell_side_angstrom": 14.972, "positions_angstrom": {"As": [[8.52, 9.86, 5.39], [3.32, 13.88, 5.42], [3.75, 13.94, 9.16], [7.79, 4.92, 10.41], [10.45, 0.37, 2.78], [5.25, 0.48, 5.26], [8.07, 0.67, 3.51], [9.94, 0.8, 13.82], [1.52, 13.12, 1.77], [0.39, 9.72, 1.19], [6.17, 9.35, 4.76], [9.34, 11.88, 0.34], [2.99, 12.13, 12.83], [11.61, 11.96, 12.14], [8.66, 3.25, 12.01], [14.92, 6.72, 4.07], [9.01, 0.04, 6.54], [1.61, 3.64, 11.73], [2.31, 5.91, 12.63], [2.97, 11.25, 2.59], [6.29, 1.6, 8.88], [3.76, 7.86, 2.78]], "Ge": [[1.86, 6.9, 8.64], [9.25, 12.29, 12.87], [9.37, 14.31, 0.75], [2.19, 14.86, 3.46], [3.3, 2.7, 13.21], [9.2, 6.62, 13.43], [2.07, 7.92, 1.0], [12.46, 5.94, 7.14], [14.2, 0.46, 6.17], [2.38, 1.44, 0.16], [3.09, 14.21, 11.49], [9.54, 4.35, 2.43], [14.6, 14.04, 9.66], [1.97, 8.14, 4.41], [14.56, 3.44, 13.2]], "Te": [[0.35, 12.14, 12.93], [10.75, 4.68, 12.59], [5.43, 12.11, 9.99], [1.69, 12.34, 8.71], [3.63, 5.2, 2.9], [9.0, 12.21, 4.32], [14.95, 1.27, 3.85], [6.64, 13.85, 6.84], [10.78, 11.35, 7.79], [3.42, 8.8, 13.91], [7.4, 3.16, 14.35], [13.7, 12.9, 6.21], [6.25, 11.61, 0.68], [5.41, 3.95, 9.9], [8.05, 10.44, 11.55], [7.16, 7.06, 11.82], [3.06, 10.33, 10.28], [7.8, 3.2, 3.98], [12.72, 2.19, 11.68], [10.7, 6.37, 3.62], [13.15, 12.85, 3.49], [0.77, 0.32, 11.74], [11.99, 1.83, 6.65], [13.26, 9.84, 9.2], [10.16, 13.91, 8.63], [2.01, 4.69, 5.19], [0.93, 4.45, 8.2], [8.35, 14.56, 12.15], [4.92, 12.51, 3.79], [12.55, 4.1, 5.21], [13.99, 7.9, 6.28], [9.28, 8.23, 2.11], [13.45, 4.99, 9.37], [4.88, 2.54, 6.9], [8.17, 10.35, 7.96], [3.72, 1.76, 2.39], [12.35, 14.82, 13.31], [7.91, 5.66, 0.69], [0.95, 0.84, 8.04], [13.72, 5.71, 14.23], [10.7, 9.42, 11.39], [3.73, 6.8, 10.51], [11.33, 10.81, 3.34], [4.52, 4.92, 13.74], [1.43, 10.65, 4.65], [14.9, 9.44, 13.57], [7.91, 6.02, 7.26], [12.06, 11.82, 14.75], [6.03, 8.95, 14.91], [6.83, 6.76, 4.84], [4.96, 0.84, 12.4], [8.79, 2.14, 8.24], [0.5, 8.57, 10.21], [3.49, 7.22, 6.49], [4.88, 9.73, 7.04], [14.84, 1.95, 0.4], [13.44, 8.33, 2.23], [1.08, 5.46, 0.95], [10.52, 8.64, 14.39], [3.4, 13.87, 0.06], [6.89, 14.97, 1.24], [11.24, 2.57, 1.56], [10.3, 7.31, 7.81]]}}, "density": {"method": "The volume that VASP's r²SCAN+rVV10 gave after the learned potential's quench.", "known_error": "It was about 4% under the measured density in 32 chalcogenide glasses and films.", "g_per_cm3": 5.33}, "thermal_conductivity": {"method": "Calculated by the harmonic theory of Allen and Feldman, in r²SCAN+rVV10 without spin, by our plane-wave PAW DFT code. That relaxed the cell's atoms again at its volume, to 0.003 eV/Å, and found its force constants by perturbation theory, at 300 eV and Γ. They were interpolated to 4×4×4 wavevectors, with the long-ranged forces of the Born charges. A mode's diffusivity sums its couplings to the others by the heat flux, and we gave that sum's delta function a Gaussian's standard deviation of 0.29 meV, which is four spacings of the lower half of the modes. The modes have Bose–Einstein statistics, and the structure is frozen at every temperature. Anharmonicity, the long free paths of sound waves, any electrons' heat and a film's interfaces are left out.", "known_error": "It usually reads low, and it failed its check on changes. For about 35 chalcogenide glasses and films at room temperature, it gave a median of about 0.75 of the measured value, and 0.6 to 1.15 for eight in ten. Most bulk selenides read about 0.7, as did Ge₂Sb₂Te₅, the best-measured film, while one laboratory's films and two Te-rich glasses mostly read high. It followed the changes among bulk Ge–Ga–Se glasses, but among like tellurides it did worse than assuming none. Other temperatures are unchecked, and many such glasses soften or crystallise below 600 K.", "at_300_k_w_per_m_k": 0.123, "along_x_y_and_z_at_300_k_w_per_m_k": [0.123, 0.132, 0.115], "by_temperature_w_per_m_k": {"100 K": 0.116, "150 K": 0.12, "200 K": 0.122, "250 K": 0.123, "300 K": 0.123, "400 K": 0.124, "500 K": 0.124, "600 K": 0.124}}, "dielectric_response": {"method": "Perturbation theory in r²SCAN+rVV10 by our DFT code, on one shifted k-point, with the ions' part from the harmonic modes at Γ. One soft mode can dominate that part in a cell.", "known_error": "These weren't checked against measurements, and defect levels in a quenched cell's gap can inflate them. In 99 chalcogenide cells the electronic constant was a median 6% above that of a method in VASP, and the static one 9%. In this cell, the program warned that the k-points may be too few for this response.", "electronic_dielectric_constant": 16.5, "static_dielectric_constant": 30.0, "mean_born_charges_e": {"As": 0.69, "Ge": 1.92, "Te": -0.7}}, "run_times": ["r²SCAN+rVV10 relaxation, perturbation theory with a field and Allen–Feldman sums in our DFT code (100 atoms): 2,795 s on 16 vCPUs (AMD EPYC)."]}